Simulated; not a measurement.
{"formula": "MgAgBi", "space_group": "R3m", "property": "band gap", "method": {"name": "HSE06, without phonons or spin–orbit coupling, but for the values that name the coupling", "program": "dft", "known_error": "In our tests HSE06 closed several narrow gaps, of up to 0.3 eV, and an optical one of 0.75 eV. A zero can also be false where the real crystal has a lower symmetry."}, "structure": {"cell": {"a": 4.772, "c": 22.202}, "sites": [["Mg", "3a", 0, 0, 0], ["Mg", "3a", 0, 0, 0.4271], ["Ag", "3a", 0, 0, 0.1288], ["Ag", "3a", 0, 0, 0.6981], ["Bi", "3a", 0, 0, 0.2872], ["Bi", "3a", 0, 0, 0.8358]], "relaxed_in": "r²SCAN+rVV10", "starting_structure": "a calculated one from the Alexandria database"}, "values": {"band_gap_eV": 0.0, "band_gap_with_spin_orbit_eV": 0.0}, "ground_state": {"method": "r²SCAN+rVV10", "program": "dft", "energy_above_hull_meV_per_atom": 91, "band_gap_eV": 0.0, "band_gap_with_spin_orbit_eV": 0.0, "magnetic_order": "none"}, "notes_on_the_results": {"notes": ["When HSE06 is made self-consistent with spin–orbit coupling, there is still no gap.", "The remaining notes are on the crystal's structure and ground state.", "Another structure of this formula, one built by analogy with a form of MgAgSb, in space group F-43m, lies 48 meV per atom below the crystal."]}, "run_times": {"this_property": ["HSE06 single point with band energies (6 atoms, 108 k-points, bands at 3 k-points): 51 s on 16 vCPUs (Intel Xeon).", "r²SCAN+SOC single point with band energies (6 atoms, 196 k-points, with a search for the band edges over many further k-points): 10 s on 16 vCPUs (AMD EPYC).", "HSE06+SOC single point with band energies (6 atoms, 108 k-points, bands at 2 k-points): 6.8 min on 16 vCPUs (Intel Xeon).", "r²SCAN single point, 2 runs (6 atoms): 7 s (64 k-points) and 27 s (784 k-points) on 4 vCPUs (Intel Xeon).", "r²SCAN single point with band energies (6 atoms, 320 k-points, bands at 154 k-points): 37 s on 4 vCPUs (Intel Xeon).", "Together these used 2.2 vCPU-hours."]}}